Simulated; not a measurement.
{"formula": "AgCl4F", "space_group": "C2/c", "property": "orbital make-up of the electronic states", "method": {"name": "r²SCAN+rVV10, with Löwdin's projections of the states", "program": "our DFT code", "known_error": "In our tests on 61 crystals, our DFT code and VASP agreed within 0.05 eV on a centre and 1 point on a share nine times in ten, but another choice of orbitals often changes a share by 10 to 60% of itself, and typically moves a centre by 0.1 eV, or by 0.3 for an early metal's d and 0.7 for a metal's p."}, "notes": ["Our DFT code projects the states on free atoms' orbitals, made orthogonal by Löwdin's method, and our own script averages over energy, so counts and shares are approximate.", "A shell's centre is the mean energy of the middle 80% of its filled states, over all its element's atoms, and its marks are the means around their 10% and 90% points. Its count includes its share of the bonds, so a formally empty shell has one too.", "What a shell has below the lowest energy that is counted, as in the 2s bands of N, O and F, is left out, so its count can be short.", "Energies are from the valence-band top, and states are counted down to −12 eV. A shell may have gaps between its marks, so its centre is a mean and needn't be a level. Weight in a distant band can pull a mark far out, and the centre too.", "The shares of the highest filled and the lowest empty state are means over any states that are degenerate with them. Those within 0.3 eV can differ, since a flatter band nearby can outweigh that state.", "The rest of the states lies in shells that aren't named, such as most elements' outer s, or in no orbital, as between the atoms. Most metals' empty p shells aren't projected on, so their neighbours' counts and shares take in part of that weight.", "The remaining notes are on the crystal's structure and ground state.", "r²SCAN+rVV10 puts Cu's and Ag's filled d levels too high, so such a compound's gap is typically 1 to 2 eV too narrow, and can close."], "caution": "The crystal's structure or ground state is in some doubt; see the notes after the results.", "structure": {"cell": {"a": 10.805, "b": 16.992, "c": 3.91, "beta": 124.45}, "sites": [["Ag", "4e", 0, 0.1826, 0.25], ["Cl", "8f", 0.1666, 0.3401, 0.771], ["Cl", "8f", 0.185, 0.084, 0.2288], ["F", "4e", 0, 0.7461, 0.25]], "relaxed_in": "r²SCAN+rVV10", "starting_structure": "a calculated one from the Alexandria database"}, "values": {"filled_shells": {"Ag 4d": {"electrons_per_atom": 9.9, "centre_eV": -1.56, "lower_mark_eV": -3.4, "upper_mark_eV": -0.6}, "Cl 3p": {"electrons_per_atom": 4.9, "centre_eV": -3.3, "lower_mark_eV": -6.1, "upper_mark_eV": -1.0}, "F 2p": {"electrons_per_atom": 5.6, "centre_eV": -3.44, "lower_mark_eV": -5.5, "upper_mark_eV": -1.3}}, "shares_within_0.3_eV_of_the_valence_band_top_percent": {"Ag 4d": 51, "Cl 3p": 35, "F 2p": 12, "the rest": 1}, "shares_within_0.3_eV_of_the_conduction_band_bottom_percent": {"Cl 3p": 79, "F 2p": 4, "Ag 4d": 1, "the rest": 15}, "shares_of_the_highest_filled_state_percent": {"Ag 4d": 45, "Cl 3p": 41, "F 2p": 13, "the rest": 1}, "shares_of_the_lowest_empty_state_percent": {"Cl 3p": 75, "F 2p": 3, "Ag 4d": 1, "the rest": 21}}, "ground_state": {"method": "r²SCAN+rVV10", "program": "our DFT code", "energy_above_hull_meV_per_atom": 138, "magnetic_order": "none"}, "notes_on_the_results": {"notes": ["The remaining notes are on the crystal's structure and ground state.", "The crystal's relaxation moved far from the starting structure.", "Another structure of this formula, one from Alexandria in space group P-1, lies 32 meV per atom below the crystal."]}, "run_times": {"this_property": ["Our DFT code, r²SCAN+rVV10 single point with density of states (12 atoms, 112 k-points, 735-point k-mesh for the density of states): 13 s on 16 vCPUs (AMD EPYC)."]}}